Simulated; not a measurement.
{"formula": "KSeO2F", "space_group": "P2_1/m", "property": "phonon spectrum", "method": {"name": "harmonic phonons by finite displacements in r²SCAN", "program": "Our DFT code for the forces and phonopy 4.13 for the interpolation, with our own scripts for the force constants and sums", "known_error": "In our tests of r²SCAN, 11 of 136 crystals with a measured structure had an imaginary mode, and in 7 crystals whose lowest mode was at 20i to 73i cm⁻¹, VASP's lay within 9 cm⁻¹ of it."}, "notes": ["The force constants are from frozen waves at 10 distinct wavevectors, on a superlattice that is at least 14 Å across.", "The LO–TO splitting is from Born charges and ε∞ found by perturbation theory in our DFT code with r²SCAN.", "The optical frequencies at Γ are without the shift of the longitudinal modes.", "The zone's boundary is listed only where a wave doubles the cell.", "The dispersion's lines are in the reciprocal axes of the conventional cell, and run from Γ up to the wave that doubles the primitive cell. A point with * is interpolated, which is least sure for the lowest branches, and can make a real mode imaginary. At ζ = 0 the longitudinal modes have their shift for that direction.", "A negative frequency is an imaginary one.", "Wavevectors q are in the reciprocal axes of the conventional cell.", "The remaining notes are on the crystal's structure and ground state.", "The gap in r²SCAN is typically 20 to 30% too narrow, by our tests."], "caution": "Some of these results are doubtful; see the notes after them.", "values": {"has_imaginary_modes": true, "most_imaginary_frequency_cm-1": -32, "most_imaginary_at": "q = (1/2, 0, 1/2)", "highest_frequency_cm-1": 927, "optical_frequencies_at_gamma_cm-1": [48, 55, 56, 71, 81, 102, 104, 111, 112, 129, 130, 131, 134, 140, 145, 265, 270, 309, 311, 378, 385, 402, 414, 864, 884, 905, 908], "highest_longitudinal_frequency_at_gamma_cm-1": 927, "frequencies_at_zone_boundary_cm-1": {"q = (1/2, 0, 1/2)": [-32, 44, 60, 70, 71, 83, 90, 99, 100, 113, 118, 120, 120, 129, 130, 130, 143, 147, 270, 277, 324, 330, 402, 407, 450, 482, 870, 875, 896, 902], "q = (1/2, 0, 0)": [-21, 35, 47, 65, 77, 88, 91, 93, 108, 110, 114, 116, 119, 127, 136, 136, 138, 149, 271, 277, 325, 327, 403, 405, 457, 471, 870, 876, 897, 901], "q = (0, 0, 1/2)": [31, 32, 33, 37, 51, 65, 75, 78, 88, 110, 112, 122, 126, 127, 134, 136, 149, 160, 267, 268, 308, 311, 383, 385, 421, 425, 870, 878, 908, 920], "q = (1/2, 1/2, 0)": [36, 36, 53, 53, 72, 72, 97, 97, 105, 105, 125, 125, 129, 129, 136, 136, 141, 141, 281, 281, 322, 322, 402, 402, 457, 457, 884, 884, 899, 899], "q = (1/2, 1/2, 1/2)": [39, 39, 62, 62, 74, 74, 95, 95, 110, 110, 113, 113, 130, 130, 137, 137, 142, 142, 281, 281, 321, 321, 403, 403, 458, 458, 883, 883, 899, 899], "q = (0, 1/2, 1/2)": [40, 40, 56, 56, 67, 67, 89, 89, 100, 100, 112, 112, 122, 122, 139, 139, 161, 161, 270, 270, 308, 308, 382, 382, 410, 410, 888, 888, 919, 919], "q = (0, 1/2, 0)": [41, 41, 54, 54, 58, 58, 83, 83, 100, 100, 120, 120, 126, 126, 142, 142, 145, 145, 270, 270, 310, 310, 381, 381, 408, 408, 899, 899, 917, 917]}, "dispersion_cm-1": {"(ζ, 0, 0)": {"ζ = 0": [0, 0, 0, 48, 55, 56, 71, 81, 104, 111, 112, 115, 129, 131, 131, 134, 140, 154, 265, 270, 309, 312, 385, 398, 414, 479, 864, 884, 906, 908], "ζ = 1/4*": [27, 31, 35, 61, 61, 77, 79, 87, 102, 113, 115, 120, 124, 125, 128, 137, 139, 149, 268, 273, 317, 319, 400, 410, 427, 481, 867, 880, 901, 905], "ζ = 1/2": [-21, 35, 47, 65, 77, 88, 91, 93, 108, 110, 114, 116, 119, 127, 136, 136, 138, 149, 271, 277, 325, 327, 403, 405, 457, 471, 870, 876, 897, 901]}, "(0, ζ, 0)": {"ζ = 0": [0, 0, 0, 48, 55, 69, 71, 81, 102, 104, 111, 112, 129, 130, 131, 140, 145, 169, 270, 270, 309, 311, 378, 385, 402, 414, 884, 905, 908, 927], "ζ = 1/4*": [17, 33, 41, 51, 57, 67, 76, 90, 94, 100, 111, 120, 126, 129, 134, 139, 146, 162, 270, 270, 309, 310, 379, 384, 403, 413, 890, 906, 909, 924], "ζ = 1/2": [41, 41, 54, 54, 58, 58, 83, 83, 100, 100, 120, 120, 126, 126, 142, 142, 145, 145, 270, 270, 310, 310, 381, 381, 408, 408, 899, 899, 917, 917]}, "(0, 0, ζ)": {"ζ = 0": [0, 0, 0, 48, 55, 56, 71, 81, 104, 104, 111, 112, 129, 131, 134, 140, 144, 168, 265, 270, 309, 311, 384, 385, 414, 430, 864, 884, 908, 920], "ζ = 1/4*": [18, 20, 40, 45, 45, 56, 76, 77, 94, 110, 110, 123, 124, 130, 130, 140, 146, 165, 266, 269, 308, 311, 383, 385, 416, 428, 866, 882, 908, 920], "ζ = 1/2": [31, 32, 33, 37, 51, 65, 75, 78, 88, 110, 112, 122, 126, 127, 134, 136, 149, 160, 267, 268, 308, 311, 383, 385, 421, 425, 870, 878, 908, 920]}}, "density_of_states": {"bin_width_cm-1": 50, "percent_of_modes": [8, 20, 30, 2, 0, 7, 7, 2, 9, 2, 0, 0, 0, 0, 0, 0, 0, 8, 5], "percent_imaginary": 0.4}, "mean_frequency_cm-1": null, "zero_point_energy_meV_per_atom": null, "vibrational_entropy_J_per_K_mol_atoms": null, "isochoric_heat_capacity_J_per_K_mol_atoms": null}, "structure": {"cell": {"a": 4.532, "b": 5.991, "c": 7.171, "beta": 109.75}, "sites": [["K", "2e", 0.1537, 0.25, 0.3237], ["Se", "2e", 0.4394, 0.25, 0.8477], ["O", "4f", 0.3622, 0.03, 0.7028], ["F", "2e", 0.0664, 0.25, 0.9117]], "relaxed_in": "r²SCAN", "starting_structure": "a calculated one from the Materials Project"}, "ground_state": {"method": "r²SCAN", "program": "our DFT code", "energy_above_hull_meV_per_atom": 0, "magnetic_order": "none"}, "repeats": [{"of": "harmonic phonons", "report": ["Where the record gives no value, any figure that this repeat has for it isn't a value either.", "VASP repeated the harmonic phonons with r²SCAN, on our DFT code's structure, at all its wavevectors. The Born charges and ε∞ are our DFT code's.", "Stability of the harmonic phonons in r²SCAN: there are imaginary modes at 3 of the 10 wavevectors that were calculated. The lowest mode is 45i cm⁻¹ at q = (1/2, 0, 1/2). It has 57% of its kinetic energy on F, 25% on O and 14% on Se. F moves furthest. So the crystal would distort at 0 K, unless zero-point motion prevents it. Heat can make such a structure stable, which harmonic phonons can't show. Here q is in the reciprocal axes of the conventional cell.", "At Γ the optical modes are at 46, 48, 48, 72, 77, 101, 104, 106, 108, 129, 130, 131, 131, 138, 145, 263, 267, 307, 309, 375, 382, 400, 412, 875, 895, 916 and 918 cm⁻¹. That is without the field of a longitudinal wave, with which the highest is 937 cm⁻¹. No mode elsewhere is higher.", "On the zone's boundary, where a wave doubles the cell, the lowest mode at each point is 45i cm⁻¹ at q = (1/2, 0, 1/2), 36i cm⁻¹ at q = (1/2, 0, 0), 15i cm⁻¹ at q = (0, 0, 1/2), 34 cm⁻¹ at q = (1/2, 1/2, 0), 36 cm⁻¹ at q = (1/2, 1/2, 1/2), 37 cm⁻¹ at q = (0, 1/2, 0) and 38 cm⁻¹ at q = (0, 1/2, 1/2).", "The following don't count as values, since they need every mode to be real. With every imaginary mode, which is 0.8% of all, taken as a real one of the same size, the sums over the zone give a mean frequency of 273 cm⁻¹, a zero-point energy of 50.7 meV per atom, and at 298 K an entropy of 32.6 and a heat capacity of 20.7 J/(K·mol of atoms). The lowest gap in the spectrum runs from 169 to 263 cm⁻¹.", "For this check both codes moved the atoms by about 0.025 Å, and not the first run's 0.003, so our test by energy that the electrons kept their state is looser. VASP's energy at rest isn't tested, since the codes' energies can't be compared.", "VASP repeated the forces on our DFT code's structure. VASP finds a mode of 45i cm⁻¹ at q = (1/2, 0, 1/2), so it gives no value that needs every mode to be real."], "run_times": {"this_calculation": ["Our DFT code, r²SCAN single point, 77 runs: from 15 s (10 atoms, 80 k-points) to 46 s (20 atoms, 40 k-points) on 4 vCPUs (AMD EPYC), summing to 34 min.", "Our DFT code, r²SCAN single point, 30 runs (40 atoms, 20 k-points): 15 to 26 s each on 16 vCPUs (AMD EPYC), summing to 9.4 min.", "phonopy, phonon spectrum and thermal properties from given force constants (10 atoms): 3 s on 4 vCPUs (AMD EPYC)."]}}], "notes_on_the_results": {"notes": ["There are imaginary modes at 2 of the 10 wavevectors that were calculated. The lowest calculated mode is 32i cm⁻¹ at q = (1/2, 0, 1/2). It has 57% of its kinetic energy on F, 24% on O and 15% on Se. F moves furthest. So the crystal would distort at 0 K, unless zero-point motion prevents it. Heat can make such a structure stable, which harmonic phonons can't show.", "The sums over the modes don't count as values, since they need every mode to be real. With every imaginary mode, which is 0.4% of all, taken as a real one of the same size, the sums over the zone give a mean frequency of 273 cm⁻¹, a zero-point energy of 50.7 meV per atom, and at 298 K an entropy of 32.2 and a heat capacity of 20.7 J/(K·mol of atoms). The lowest gap in the spectrum runs from 170 to 265 cm⁻¹."]}, "run_times": {"this_property": ["Our DFT code, r²SCAN single point, 78 runs: from 12 s (10 atoms, 80 k-points) to 28 s (20 atoms, 40 k-points) on 4 vCPUs (AMD EPYC), summing to 30 min.", "Our DFT code, r²SCAN single point, 30 runs (40 atoms, 20 k-points): 15 to 22 s each on 16 vCPUs (AMD EPYC), summing to 9.2 min.", "Our DFT code, r²SCAN DFPT permittivity and Born charges with their ground state (10 atoms, 60 k-points, further k-points of its own for the field's response): 12 s on 16 vCPUs (AMD EPYC).", "phonopy, phonon spectrum and thermal properties from given force constants (10 atoms): 4 s on 4 vCPUs (AMD EPYC).", "phonopy, phonon density of states from given force constants (10 atoms): 2 s on 4 vCPUs (AMD EPYC).", "phonopy, phonon dispersion from given force constants (10 atoms): 2 s on 4 vCPUs (AMD EPYC).", "Together these used 4.5 vCPU-hours."]}}